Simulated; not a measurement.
{"formula": "NiRh2Cu", "space_group": "P4mm", "property": "plasma frequency and Fermi velocity", "method": {"name": "r²SCAN", "program": "The DFT code and BoltzTraP2 26.3.1", "known_error": "In our tests on 28 metals, its plasma frequencies missed the measured ones by 13% in the median and were mostly too high, most of all in the magnets Fe and FeSn, at 1.7 and 2.6 times the measured."}, "notes": ["BoltzTraP2 interpolated the bands from 845 irreducible k-points. The sums over the Fermi surface are at 300 K, without spin–orbit coupling. The plasma frequency is Drude's, unscreened. All electrons are taken to have one mean free path λ, which isn't calculated. Correlations that make electrons heavier are left out.", "These are the figures of the magnetic order that is given, and can change much with that order.", "The remaining notes are on the crystal's structure and ground state.", "r²SCAN can give a metal moments that are too large, or that the real one lacks, and can choose the wrong order."], "structure": {"cell": {"a": 2.661, "c": 7.053}, "sites": [["Ni", "1a", 0, 0, 0], ["Rh", "1a", 0, 0, 0.4876], ["Rh", "1b", 0.5, 0.5, 0.753], ["Cu", "1b", 0.5, 0.5, 0.2294]], "relaxed_in": "r²SCAN", "starting_structure": "a calculated one from the Alexandria database"}, "values": {"plasma_frequency_eV": 5.21, "rms_fermi_velocity_1e5_m_per_s": 3.52, "resistivity_times_mean_free_path_1e-16_ohm_m2": 7.05, "lowest_plasma_frequency_eV": 4.6, "highest_plasma_frequency_eV": 5.49, "resistivity_times_mean_free_path_along_best_axis_1e-16_ohm_m2": 6.35, "resistivity_times_mean_free_path_along_worst_axis_1e-16_ohm_m2": 9.06, "spin_polarisation_of_current_percent": -8}, "ground_state": {"method": "r²SCAN", "program": "dft", "energy_above_hull_meV_per_atom": 60, "magnetic_order": "ferromagnetic"}, "notes_on_the_results": {"notes": ["The plasma frequency is 5.49 eV in the ab plane and 4.60 along c, with a root mean square of 5.21.", "The resistivity times λ is 6.35 × 10⁻¹⁶ Ω m² in the ab plane and 9.06 along c, with a harmonic mean of 7.05.", "The mean plasma frequency is 3.54 eV for the majority spin and 3.82 eV for the minority spin, which add in squares. In these sums the two spins have 0.57 and 0.48 states per eV and atom, with root-mean-square velocities of 3.24 and 3.83 × 10⁵ m/s. With one relaxation time, the current's spin polarisation is 8%, in favour of the minority spin."]}, "run_times": {"this_property": ["r²SCAN single point with band energies, 5 runs (4 atoms, 4,332 k-points, spin-polarised): from 24 s (bands at 320 k-points) to 34 s (bands at 845 k-points) on 16 vCPUs (Intel Xeon), summing to 2.6 min.", "BoltzTraP2, band interpolation and Boltzmann transport, 3 runs (4 atoms, 18 bands): from 10 s (147 irreducible k-points) to 18 s (845 irreducible k-points) on 4 vCPUs (AMD EPYC), summing to 41 s.", "Together these used 44 vCPU-minutes."]}}